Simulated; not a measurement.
{"formula": "Y2Pt4GaAl", "space_group": "P-3m1", "property": "orbital make-up of the electronic states", "method": {"name": "r²SCAN, with Löwdin's projections of the states", "program": "our DFT code", "known_error": "In our tests on 61 crystals, our DFT code and VASP agreed within 0.05 eV on a centre and 1 point on a share nine times in ten, but another choice of orbitals often changes a share by 10 to 60% of itself, and typically moves a centre by 0.1 eV, or by 0.3 for an early metal's d and 0.7 for a metal's p."}, "notes": ["Our DFT code projects the states on free atoms' orbitals, made orthogonal by Löwdin's method, and our own script averages over energy, so counts and shares are approximate.", "A shell's centre is the mean energy of the middle 80% of its filled states, over all its element's atoms, and its marks are the means around their 10% and 90% points. Its count includes its share of the bonds, so a formally empty shell has one too.", "Energies are from the Fermi level, and states are counted down to −12 eV, or −17 for Y 4d, Ga 4s, Ga 4p and Al 3p. A shell may have gaps between its marks, so its centre is a mean and needn't be a level. Weight in a distant band can pull a mark far out, and the centre too.", "Densities of states are of both spins, and are converged to about 5%, except beside narrow peaks and in dips. Those at the Fermi level are averaged over about 0.1 eV, so beside a steep edge they take in its tail.", "The rest of the states lies in shells that aren't named, such as most elements' outer s, or in no orbital, as between the atoms. Most metals' empty p shells aren't projected on, so their neighbours' counts and shares take in part of that weight.", "The d shell of Y is wide enough to take in part of the neighbours' states, so its weight in the filled states and at the Fermi level can be too high.", "These states are calculated without spin–orbit coupling, which would split Pt 5d."], "structure": {"cell": {"a": 4.329, "c": 9.188}, "sites": [["Y", "2d", "1/3", "2/3", 0.2492], ["Pt", "2d", "1/3", "2/3", 0.5818], ["Pt", "2d", "1/3", "2/3", 0.9168], ["Ga", "1a", 0, 0, 0], ["Al", "1b", 0, 0, 0.5]], "relaxed_in": "r²SCAN", "starting_structure": "a calculated one from the Open Quantum Materials Database"}, "values": {"filled_shells": {"Y 4d": {"electrons_per_atom": 2.0, "centre_eV": -2.93, "lower_mark_eV": -6.2, "upper_mark_eV": -0.4}, "Pt 5d": {"electrons_per_atom": 9.0, "centre_eV": -3.5, "lower_mark_eV": -5.2, "upper_mark_eV": -1.9}, "Ga 4s": {"electrons_per_atom": 1.2, "centre_eV": -7.12, "lower_mark_eV": -9.1, "upper_mark_eV": -1.6}, "Ga 4p": {"electrons_per_atom": 2.2, "centre_eV": -3.7, "lower_mark_eV": -6.2, "upper_mark_eV": -0.5}, "Al 3p": {"electrons_per_atom": 2.1, "centre_eV": -3.67, "lower_mark_eV": -6.4, "upper_mark_eV": -0.5}}, "states_at_the_fermi_level_per_eV_per_atom": 0.48, "mean_states_per_eV_per_atom_in_ranges_from_the_fermi_level": {"−1.5 to 0 eV": 0.45, "−0.3 to 0 eV": 0.44, "0 to 0.3 eV": 0.5, "0 to 1.5 eV": 0.37}, "shares_at_the_fermi_level_percent": {"Y 4d": 30, "Pt 5d": 18, "Al 3p": 16, "Ga 4p": 16, "Ga 4s": 1, "the rest": 19}, "states_at_the_fermi_level_per_eV_per_atom_of_its_element": {"Y 4d": 0.58, "Pt 5d": 0.17, "Ga 4s": 0.047, "Ga 4p": 0.61, "Al 3p": 0.63}}, "ground_state": {"method": "r²SCAN", "program": "our DFT code", "energy_above_hull_meV_per_atom": 30, "magnetic_order": "none"}, "notes_on_the_results": {"notes": ["Within 1.5 eV of the Fermi level the density of states, per eV and atom and averaged over about 0.1 eV, is highest (0.76) at −1.45 eV. Within 1.5 eV of the Fermi level it is lowest (0.17) at +1.00 eV."]}, "run_times": {"this_property": ["Our DFT code, r²SCAN single point with density of states (8 atoms, 400 k-points, 2,268-point k-mesh for the density of states): 18 s on 16 vCPUs (AMD EPYC)."]}}